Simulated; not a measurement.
{"formula": "Na6CaI8", "space_group": "Fm-3m", "property": "refractive index and optical absorption", "method": {"name": "r²SCAN with spin–orbit coupling, by independent particles, with the shift that would give HSE06's gap without the coupling, and without excitons, local fields or phonons", "program": "dft", "known_error": "In our tests it missed 15 measured gaps of compounds of Tl, Pb or Bi by 0.4 eV on average, mostly too low, and eight refractive indices were 4% too high."}, "notes": ["Each transition is smeared by 0.1 eV, which limits how well an onset is placed.", "The onsets rest on HSE06's gap, which is too narrow in such halides, and leave out excitons, which lower a real edge and so take back part of that error. In our tests on five, that gap lay from 1.5 eV under the measured edge of absorption to 0.3 above it.", "The remaining notes are on the crystal's structure and ground state.", "The gap of a halide in r²SCAN+rVV10 is typically 25 to 35% too narrow, by our tests.", "With spin–orbit coupling a gap in r²SCAN+rVV10 is usually too narrow, so it needn't be nearer the real one than the gap without."], "structure": {"cell": {"a": 12.767}, "sites": [["Na", "24d", 0, 0.25, 0.25], ["Ca", "4a", 0, 0, 0], ["I", "8c", 0.25, 0.25, 0.25], ["I", "24e", 0.2459, 0, 0]], "relaxed_in": "r²SCAN+rVV10", "starting_structure": "a calculated one from the Alexandria database"}, "values": {"refractive_index_at_long_wavelengths": 1.86, "electronic_permittivity": 3.47, "refractive_index_at_589_nm": 1.92, "abbe_number": 24, "onset_of_direct_absorption_at_1_per_μm_eV": 4.58, "onset_above_band_gap_eV": 0.03, "onset_of_direct_absorption_at_10_per_μm_eV": 5.22, "direct_absorption_at_589_nm_per_μm": 0, "efficiency_of_an_ideal_solar_cell_0.5_μm_thick_by_direct_absorption_percent": 0.0}, "ground_state": {"method": "r²SCAN+rVV10", "program": "dft", "energy_above_hull_meV_per_atom": 1, "magnetic_order": "none"}, "notes_on_the_results": {"notes": ["Every transition is moved up by 0.24 eV, which without the coupling would make the least direct gap 4.88 eV, as in HSE06. The coupling narrows r²SCAN's least direct gap by 0.33 eV, to 4.30 eV, which the shift makes 4.54 eV. It narrows r²SCAN's band gap by 0.33 eV, and the same change turns the 4.88 eV in HSE06 into 4.54 eV.", "Up to 12 eV, the mean ε₂, smoothed by 0.1 eV, has peaks of 7.4 at 7.2 eV and 5.6 at 8.8 eV.", "Without the coupling, by the same functional and shift, absorption would reach 1 per μm at 4.88 eV, which is at its band gap of 4.88 eV; the index at 589 nm would be 1.91; the Abbe number would be 24.5; a film's efficiency would be 0.0%."]}, "run_times": {"this_property": ["r²SCAN single point, 2 runs (15 atoms): 6 s (16 k-points) and 10 s (4×4×4 k-mesh) on 4 vCPUs (AMD EPYC).", "r²SCAN single point with band energies, 2 runs (15 atoms, 16 k-points): 5 s (bands at 2 k-points) and 16 s (bands at 22 k-points) on 4 vCPUs (AMD EPYC).", "HSE06 single point with band energies (15 atoms, 2×2×2 k-mesh, bands at 1 k-point): 14 s on 16 vCPUs (AMD EPYC).", "r²SCAN+SOC single point with band energies (15 atoms, 16 k-points, with a search for the band edges over many further k-points): 10 s on 16 vCPUs (AMD EPYC).", "r²SCAN+SOC single point with independent-particle optics (15 atoms, 4×4×4 k-mesh, 20×20×20 k-mesh for the optics, 388 bands): 17 min on 16 vCPUs (AMD EPYC).", "r²SCAN single point with independent-particle optics (15 atoms, 4×4×4 k-mesh, 20×20×20 k-mesh for the optics, 194 bands): 78 s on 16 vCPUs (AMD EPYC).", "r²SCAN single point with independent-particle optics (15 atoms, 3×3×3 k-mesh, 194 bands, k·p interpolation between the k-points): 66 s on 4 vCPUs (AMD EPYC).", "Together these used 5.1 vCPU-hours."]}}